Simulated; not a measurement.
{"property": "capture of carriers at a defect's level", "host": "zinc-blende GaAs", "formula": "GaAs", "space_group": "F-43m", "defect": "Cu on a site of Ga next to O on a site of As", "symbol": "Cu_Ga–O_As", "level": "(0/-1)", "series": ["Capture at the levels of Cu_Ga–O_As in zinc-blende GaAs", "Capture at the (0/-1) level of Cu_Ga in zinc-blende GaAs, alone and with a neighbouring defect", "Capture at the (0/-1) level of O_As in zinc-blende GaAs, alone and with a neighbouring defect"], "method": "Every value is calculated by DFT, and not measured, in our plane-wave PAW DFT code. Each is under its method's name: the screened hybrid HSE06; DD-r²SCAN, which is r²SCAN with a share of 1/ε∞ = 0.086 of unscreened exact exchange; the middle-range hybrid HISS; or plain r²SCAN, whose gap is too narrow. The cell has 216 sites, on r²SCAN's lattice, with one mean-value k-point and smooth cutoffs centred on 510 eV (HSE06 and HISS) and 540 eV (DD-r²SCAN and r²SCAN). The defect's runs and the band edges take large frozen cores for As. Each charge's start came from a search of many sites, shapes and spins in r²SCAN and HSE06, on an earlier build. HSE06 relaxed those starts. To find two states that a downhill path joins, one charge's structure is then given the other charge and relaxed. Each method relaxed both states at those spins, and followed each along the line through the minima, with closed shells kept unpolarised. Lower electronic states were searched for at both minima's structures, and not at the other points. The points take a looser SCF tolerance than the default, which moved a test's energy by under 0.2 meV. Where the carrier leaves its orbital on the defect, the difference of the two curves is extended as a straight line. Levels have Kumagai and Oba's correction (Phys. Rev. B 89, 195205), and count from that method's own band edges. The ions beyond the cell are added, as a second vibration that a point charge displaces, to the relaxation energies, Huang–Rhys factors, light, barriers and cross-sections. Cross-sections follow Alkauskas, Yan and Van de Walle (Phys. Rev. B 90, 075202), on each method's anharmonic curves. All take HSE06's electron–phonon coupling with the bands within 26 meV of the edge, uncorrected for the cell's charge, and a point charge's Sommerfeld factor at HSE06's harmonic mean mass. That analysis is by our own code. There is no spin–orbit coupling, dispersion term, vibrational entropy or narrowing of the gap by vibrations.", "lab_check": {"result": "This kind missed most of the marks that were set before it was compared with measurements. Only its levels passed. The figures are HSE06's, mostly for Si, Ge and GaN, and no gate oxide or silicon nitride was checked.", "levels": "Passed in HSE06 and DD-r²SCAN, and missed in the other two. 55 of 57 were found, and missed by 0.13 eV on average (10% of the gap), and by up to 0.67. DD-r²SCAN's missed by 0.13, HISS's by 0.18 and r²SCAN's by 0.28. Differences within a host missed by 0.14 eV, which is 90% of their mean size, though those over 0.2 eV had the right sign in 93% of pairs. The only three in oxides (Ga₂O₃ and ZnO) were all about 0.4 eV too shallow (34 to 71% of their depth). HSE06's gaps of GaN and AlN are 8% too narrow, and the other hybrids' 5 to 16% too wide. Oxides' gaps may be further off.", "relaxation_energies": "Missed. 20 were too large by 0.17 eV on average (53% of the measured mean), as an offset and not a factor, and the other hybrids' were larger still. In GaN about 0.07 eV of that comes from how the measured ones are defined. Changes within a host were good to 28%, and those over 0.1 eV had the right sign in 96% of pairs. Ten phonon energies were 37% too low, largely as they leave out the ions beyond the cell.", "light": "Missed. All 16 energies were too low, by 0.45 eV on average (17%; DD-r²SCAN's missed by 12% and HISS's by 11%) and by up to 1.3 in ZnO, though changes over 0.2 eV within a host all had the right sign. Ten widths in GaN were within 11% on average, but their order was unreliable.", "cross_sections": "Missed badly. 30 of 44 got a value. The 16 that release under three times their relaxation energy were off by a median factor of 10, and by up to 10⁵. The other 14 were off by a median factor of about 6,000, and by up to 10¹⁰ or more, nearly all too low, as were all 7 at attractive centres.", "barriers": "Missed. The cross-sections' own had a value for only 11, which missed by 0.02 eV on average, or as much as their size. Of the 16 classical barriers on the curves, 8 were under 0.1 eV, and the rest were 0.12 to 2.3 eV. So a high barrier or a small cross-section here doesn't show that the real capture is slow."}, "known_error": "A random sample, of 69 levels of 25 defects, was repeated in HSE06 in a cell about twice as large, at one k-point. In gaps over 2 eV the levels moved by 0.3% of the gap on average, the relaxation energies by 1.5% of their mean and the barriers by 5% of theirs. In narrower gaps those were 1.3%, 7% and 27%, the last mostly in a few cases. Cross-sections typically moved under twofold, but at worst by over 10⁵ (in Ge). By the later, fuller set of those repeats, about one in nine distances between the minima, and one in seven Huang–Rhys factors, moved by 10% or more. Searching 26 crossings in all coordinates changed their barriers by about 20% of their mean, and lowered 5 by over 0.1 eV. In a small cell, VASP's HSE06 repeated 172 sums of the two relaxation energies to 0.3% of their mean in the wider gaps, and to 0.5% in the narrower. In one more it ended in another electronic state, and was 55% higher. A barrier that rests on an extended curve is rough. Searching 61 defects again, with three times the random moves, found a lower state at 7 of their 183 stable charges (4%).", "definitions": "Q is the mass-weighted distance along the straight line from the higher charge's minimum (x = 0) to the lower's (x = 1). A charge's relaxation energy is its energy at the other's structure above its own minimum. Its phonon energy is from the cell's curvature along Q about that minimum, and its Huang–Rhys factor counts the phonons in its relaxation. A barrier on the curves is the least classical energy at which the two states meet, with the carrier at its band's edge. Tunnelling or a crossing off the line can make a real activation energy far lower, and a repulsive centre's field adds to it. Marcus's is (released − λ)²/4λ, for the mean relaxation energy λ, where the two are within twofold. A capture is inverted if it releases more than the final charge's relaxation energy. Light's energies are vertical ones, between the level and that band's edge. They're given where they lie in the gap and both charges keep the carrier on the defect, and don't show that it glows. A width is at half height, for a Gaussian. It takes one vibration along the line for all those in the cell, and so is narrower than they would give wherever soft and stiff ones both take part. A cross-section is for direct capture by many phonons alone, into one final structure, and is the coefficient over √(3kT/m), with the density-of-states mass. It leaves out capture through excited or hydrogen-like states, other vibrations, Auger capture and light, so a real one can be far larger. The carrier is taken to be in its band, though many oxides trap holes by themselves. A host's atom between the sites, with an empty site beside it, has sometimes just swung aside by about 1 Å, with its bonds whole. A small v is a vacancy.", "notes_with_values_in_HSE06_unless_they_name_another_method": ["Some of these results are doubtful; see the notes after them."], "band_gap_eV": {"HSE06": 1.35, "DD-r²SCAN": 1.35, "HISS": 1.72, "r²SCAN": 0.96}, "level_above_valence_band_eV": {"HSE06": 0.22, "DD-r²SCAN": 0.29, "HISS": 0.27, "r²SCAN": 0.18}, "distance_between_the_minima_u½Å": {"HSE06": 2.24, "DD-r²SCAN": 1.99, "HISS": 2.31, "r²SCAN": 1.68}, "longest_move_of_an_atom_Å": {"HSE06": 0.08, "DD-r²SCAN": 0.07, "HISS": 0.09, "r²SCAN": 0.06}, "part_of_each_relaxation_energy_from_ions_beyond_the_cell_eV": 0.01, "states": [{"charge": 0, "net_spin_μB": 1, "structure_in_HSE06": "One Cu lies 0.40 Å from a 4-fold site of Ga, with 3 As at 2.30 to 2.35 Å. One O lies 0.55 Å from a 4-fold site of As, with 3 Ga at 2.00 Å. Those two atoms are 3.40 Å apart.", "relaxation_energy_eV": {"HSE06": 0.1, "DD-r²SCAN": 0.09, "HISS": 0.13, "r²SCAN": 0.06}, "phonon_energy_meV": {"HSE06": 13, "DD-r²SCAN": 13, "HISS": 14, "r²SCAN": 12}, "Huang_Rhys_factor": {"HSE06": 7.3, "DD-r²SCAN": 6.1, "HISS": 8.6, "r²SCAN": 4.4}}, {"charge": -1, "net_spin_μB": 0, "structure_in_HSE06": "One Cu lies 0.38 Å from a 4-fold site of Ga, with 3 As at 2.31 to 2.32 Å. One O lies 0.56 Å from a 4-fold site of As, with 3 Ga at 1.99 to 2.00 Å. Those two atoms are 3.39 Å apart.", "relaxation_energy_eV": {"HSE06": 0.12, "DD-r²SCAN": 0.11, "HISS": 0.14, "r²SCAN": 0.08}, "phonon_energy_meV": {"HSE06": 13, "DD-r²SCAN": 14, "HISS": 14, "r²SCAN": 14}, "Huang_Rhys_factor": {"HSE06": 8.4, "DD-r²SCAN": 7.0, "HISS": 9.5, "r²SCAN": 5.0}}], "electron_capture": {"reaction": "Cu_Ga–O_As(0) + e⁻ → Cu_Ga–O_As(-1)", "centre": "neutral", "energy_released_eV": {"HSE06": 1.13, "DD-r²SCAN": 1.06, "HISS": 1.45, "r²SCAN": 0.78}, "barrier_on_the_curves_eV": {"HSE06": 1.91, "DD-r²SCAN": 1.88, "HISS": "over 2.5", "r²SCAN": 1.21}, "Marcus's_barrier_eV": {"HSE06": 2.33, "DD-r²SCAN": 2.37, "HISS": "over 2.5", "r²SCAN": 1.76}, "emitted_light_eV": {"HSE06": 1.0, "DD-r²SCAN": 0.95, "HISS": 1.3, "r²SCAN": 0.7}, "its_width_at_0_K_eV": {"HSE06": 0.11, "DD-r²SCAN": 0.1, "HISS": 0.12, "r²SCAN": 0.09}, "absorbed_light_that_frees_the_carrier_eV": {"HSE06": 1.23, "DD-r²SCAN": 1.14, "HISS": 1.57, "r²SCAN": 0.85}, "doubts_on_the_cross_section": "In HSE06 the capture releases over three times its relaxation energy, where one vibration gives far too little, and other routes usually take over. The coupling along the line is very weak, as it is where symmetry forbids it, so other vibrations, or a band just past the edge, may carry the capture. The coupling is that of one of several orbitals of nearly the same energy, so the carrier's own may differ.", "direct_multiphonon_cross_section_at_300_K_cm²": {"HSE06": "under 1e-24", "DD-r²SCAN": "under 1e-24", "HISS": "under 1e-24", "r²SCAN": "under 1e-24"}, "in_HSE06": {"coupling_eV_per_u½Å": 0.0002, "coupling_taken_at": "Cu_Ga–O_As(-1)", "Sommerfeld_factor_at_300_K": 1.0}}, "hole_capture": {"reaction": "Cu_Ga–O_As(-1) + h⁺ → Cu_Ga–O_As(0)", "centre": "attractive", "energy_released_eV": {"HSE06": 0.22, "DD-r²SCAN": 0.29, "HISS": 0.27, "r²SCAN": 0.18}, "barrier_rests_on_an_extended_curve_in": "HSE06, DD-r²SCAN, HISS and r²SCAN", "barrier_on_the_curves_eV": {"HSE06": 0.05, "DD-r²SCAN": 0.15, "HISS": 0.05, "r²SCAN": 0.06}, "Marcus's_barrier_eV": {"HSE06": 0.03, "DD-r²SCAN": 0.1, "HISS": 0.03, "r²SCAN": 0.04}, "emitted_light_eV": {"HSE06": 0.12, "DD-r²SCAN": 0.2, "HISS": 0.15, "r²SCAN": 0.11}, "its_width_at_0_K_eV": {"HSE06": 0.09, "DD-r²SCAN": 0.08, "HISS": 0.1, "r²SCAN": 0.08}, "absorbed_light_that_frees_the_carrier_eV": {"HSE06": 0.35, "DD-r²SCAN": 0.4, "HISS": 0.42, "r²SCAN": 0.25}, "doubts_on_the_cross_section": "A value over 7.3e-14 cm² passes what s-wave scattering allows at 300 K, so it only shows that the capture is very fast.", "direct_multiphonon_cross_section_at_300_K_cm²": {"HSE06": 9.7e-14, "DD-r²SCAN": 6.7e-15, "HISS": 8.3e-14, "r²SCAN": 6.8e-14}, "its_range_among_the_hybrids_in_decades": 1.2, "in_HSE06": {"coupling_eV_per_u½Å": 0.024, "coupling_taken_at": "Cu_Ga–O_As(0)", "Sommerfeld_factor_at_300_K": 4.5, "coefficient_at_300_K_cm³_per_s": 1.5e-06, "cross_section_cm²": {"150 K": 7.3e-14, "450 K": 1e-13}, "its_activation_energy_near_300_K_eV": 0.01}}, "agreement_between_methods": {"the_level_lies": {"in the gap's lower half": "HSE06, DD-r²SCAN, HISS and r²SCAN"}, "the_lower_barrier_on_the_curves_is": {"the hole's": "HSE06, DD-r²SCAN, HISS and r²SCAN"}, "the_electron's_capture_is": {"inverted": "HSE06, DD-r²SCAN, HISS and r²SCAN"}, "the_hole's_capture_is": {"inverted": "HSE06, DD-r²SCAN, HISS and r²SCAN"}, "range_of_λ_among_the_hybrids_as_percent_of_its_mean": 34}, "atoms_in_HSE06": {"orbital_that_takes_the_carrier": "By Löwdin's projections at x = 0.5 and one k-point, which can make like atoms differ, it has 16% on As3 (mostly p), 15% on As2 (mostly p) and 15% on Cu1 (mostly d), and 19% on the half of the atoms that is furthest from the defect.", "bonds_and_near_distances_that_change_most_Å_from_0_to_-1": ["Ga4–As2 2.458 → 2.407", "Ga5–As3 2.457 → 2.407", "As3–Cu1 2.345 → 2.315", "As2–Cu1 2.337 → 2.315", "Ga5–As5 2.480 → 2.458", "Ga4–As4 2.479 → 2.458"], "columns": "atom | place at x = 0, in Å from the defect's middle | move to x = 1, in Å | moments at x = 0 and 1, in μB | Bader charges likewise", "nearest_atoms": ["Cu1 | -1.00 0.99 0.96 | 0.04 -0.03 0.04 | 0.22 0.00 | 0.25 0.19", "O1 | 1.00 -0.99 -0.96 | 0.00 0.00 0.00 | 0.00 0.00 | -1.31 -1.31", "Ga1 | -0.45 -1.96 -1.94 | -0.01 0.01 0.01 | 0.00 0.00 | 1.08 1.08", "Ga2 | 1.97 0.46 -1.94 | -0.01 0.01 0.02 | 0.00 0.00 | 1.08 1.08", "Ga3 | 1.97 -1.96 0.49 | -0.01 0.01 0.01 | 0.00 0.00 | 1.08 1.08", "As1 | -2.16 2.17 -0.64 | 0.03 -0.04 0.03 | 0.03 0.00 | -0.77 -0.74", "As2 | -2.10 -0.63 2.24 | -0.03 -0.03 -0.07 | 0.14 0.00 | -0.70 -0.74", "As3 | 0.62 2.11 2.23 | 0.03 0.03 -0.06 | 0.15 0.00 | -0.69 -0.74", "Ga4 | -3.51 -2.02 0.79 | -0.04 -0.04 0.04 | 0.03 0.00 | 0.80 0.81", "Ga5 | 2.03 3.52 0.79 | 0.04 0.04 0.04 | 0.03 0.00 | 0.80 0.81", "As4 | -4.96 -3.48 2.19 | -0.04 -0.04 0.00 | 0.04 0.00 | -0.80 -0.82", "As5 | 3.48 4.96 2.18 | 0.04 0.04 0.00 | 0.04 0.00 | -0.80 -0.82"]}, "curves_in_HSE06": {"columns": "x | Q in u½Å | the cell's energy in eV above its own minimum, of Cu_Ga–O_As(0) | of Cu_Ga–O_As(-1). Brackets mark a point that the curve leaves out, as one charge's electrons are changing their state there or before it, and a dash one that wasn't obtained.", "points": ["-5.17 | -11.58 | 2.579 | 3.782", "-3.75 | -8.41 | 1.389 | 2.303", "-2.46 | -5.51 | 0.601 | 1.244", "-1.24 | -2.77 | 0.150 | 0.526", "0.00 | 0.00 | 0.000 | 0.106", "0.25 | 0.56 | 0.006 | 0.060", "0.50 | 1.12 | 0.023 | 0.027", "0.75 | 1.68 | 0.050 | 0.007", "1.00 | 2.24 | 0.086 | 0.000", "2.15 | 4.81 | (0.336) | 0.140", "3.37 | 7.56 | (0.808) | 0.598", "4.64 | 10.41 | – | 1.393", "6.01 | 13.47 | – | 2.587"]}, "host_crystal": {"primitive_cell_Å": ["2.8340 -2.8341 0.0000", "-2.8340 0.0000 -2.8340", "2.8340 2.8341 0.0000"], "supercell_matrix": [[3, 6, 3], [3, 0, 3], [3, 0, -3]], "nearest_image_Å": 17, "means_over_directions_in_r²SCAN": {"optical_permittivity": 11.67, "static_permittivity": 13.6, "mean_longitudinal_optical_phonon_meV": 36}, "masses_of_one_band_and_valley_in_HSE06": {"electron": {"density_of_states": 0.061, "harmonic_mean": 0.061}, "hole": {"density_of_states": 0.58, "harmonic_mean": 0.13}}}, "notes_on_the_results": {"notes_with_values_in_HSE06_unless_they_name_another_method": ["In r²SCAN part of the carrier's orbital lies far from the defect's middle, so its values may depend on the cell's size.", "In this host bonds that should be equal can come out slightly unequal. "]}, "run_times": ["HSE06 relaxation and search for lower electronic states in our DFT code, 3 runs (216 atoms): 54 to 70 s each on one H100.", "HSE06 in our DFT code: both charges' relaxations, the points of both curves, and the searches for lower electronic states (216 atoms): 539 s on one H100.", "HSE06 relaxation of the perfect supercell, and band edges in the primitive cell, in our DFT code (216 atoms): 16 s on one H100.", "HSE06 electron–phonon couplings with the band edges in our DFT code (216 atoms): 548 s on one H100.", "DD-r²SCAN in our DFT code: both charges' relaxations, the points of both curves, and the searches for lower electronic states (216 atoms): 603 s on one H100.", "DD-r²SCAN relaxation of the perfect supercell, and band edges in the primitive cell, in our DFT code (216 atoms): 33 s on one H100.", "HISS in our DFT code: both charges' relaxations, the points of both curves, and the searches for lower electronic states (216 atoms): 585 s on one H100.", "HISS relaxation of the perfect supercell, and band edges in the primitive cell, in our DFT code (216 atoms): 32 s on one H100.", "r²SCAN in our DFT code: both charges' relaxations, the points of both curves, and the searches for lower electronic states (216 atoms): 3,166 s on 32 vCPUs (Intel Xeon 6975P-C).", "r²SCAN relaxation of the perfect supercell, and band edges in the primitive cell, in our DFT code (216 atoms): 182 s on 32 vCPUs (Intel Xeon)."]}